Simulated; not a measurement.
{"formula": "K2LiEuI6", "space_group": "Fm-3m", "property": "relaxed structure and formation energy", "method": {"name": "r²SCAN+rVV10", "program": "dft"}, "notes": ["A learned potential took the relaxation's first steps, and DFT finished it. No distortion of lower symmetry was looked for, except any that an order of spins or orbitals brings, so the crystal may be unstable against one.", "The values with spin–orbit coupling rest on a further run, with no atom moved and the spins started along c. All the others leave it out.", "The hull is built from a list of measured and predicted phases of these elements, in the same method. Most of those were relaxed by a learned potential and then loosely by DFT, which in a few left the potential's cell as it was.", "Our list of phases has no other structure of this formula, so none was compared.", "r²SCAN can make the volume of a compound of divalent Eu 5% too small."], "caution": "Some of these results are doubtful; see the notes after them.", "values": {"formation_energy_eV_per_atom": -1.431, "energy_above_hull_meV_per_atom": 99, "cohesive_energy_eV_per_atom": 2.89, "band_gap_eV": 0.0, "states_at_fermi_level_per_eV_per_atom": 0.65, "unenhanced_sommerfeld_coefficient_mJ_per_K2_per_mol_of_atoms": 1.54, "density_g_per_cm3": 3.96, "volume_Å3_per_atom": 41.83, "magnetic_order": "ferromagnetic", "kind_of_order_is_decided_in_this_method": true, "net_moment_μB_per_formula_unit": 6.03, "formation_energy_with_spin_orbit_eV_per_atom": -1.426, "band_gap_with_spin_orbit_eV": 0.0, "states_at_fermi_level_with_spin_orbit_per_eV_per_atom": 0.67, "dimensions_of_bonding": 3, "is_polar": false, "nearest_neighbours_Å": {"Li–I": 2.88, "Eu–I": 3.06, "K–I": 4.2}, "neighbours": {"K": "12 I at 4.20 Å [KI₁₂ cuboctahedron]", "Li": "6 I at 2.88 Å [LiI₆ octahedron]", "Eu": "6 I at 3.06 Å [EuI₆ octahedron]", "I": "1 Li at 2.88 Å, 1 Eu at 3.06 Å and 4 K at 4.20 Å"}, "lowest_mixture_of_other_formulas": [{"formula": "K2EuI5", "space_group": "Pnma", "share_of_atoms": 0.8, "formation_energy_eV_per_atom": -1.571, "structure_is_by_analogy": true}, {"formula": "LiI", "space_group": "Fm-3m", "share_of_atoms": 0.2, "formation_energy_eV_per_atom": -1.365, "structure_is_from": "the Materials Project"}], "energy_above_that_mixture_meV_per_atom": 99}, "structure": {"cell": {"a": 11.871}, "sites": [["K", "8c", 0.25, 0.25, 0.25], ["Li", "4a", 0, 0, 0], ["Eu", "4b", 0.5, 0.5, 0.5], ["I", "24e", 0.2422, 0, 0]], "relaxed_in": "r²SCAN+rVV10", "before_relaxation": {"source": "a guess, made by putting other elements into a known structure and scaling its cell", "space_group": "Fm-3m", "cell": {"a": 12.033}, "sites": [["K", "8c", 0.25, 0.25, 0.25], ["Li", "4a", 0, 0, 0], ["Eu", "4b", 0.5, 0.5, 0.5], ["I", "24e", 0.2499, 0, 0]]}}, "notes_on_the_results": {"notes": ["The states at the Fermi level are averaged over about 0.1 eV. Its bands overlap so little that this average may be what gives it most of them, so they and the Sommerfeld coefficient are only rough.", "Through its 6 I, Li shares corners with 6 Eu. Through its 6 I, Eu shares corners with 6 Li. That count leaves out K.", "The formation energy is relative to bcc K, bcc Li, distorted bcc Eu (antiferromagnetic in r²SCAN+rVV10) and solid I₂.", "A distortion to a lower symmetry strains the crystal by up to 1.5%, which is averaged out in the structure that is given.", "It has no gap, as the valence and conduction bands overlap, by at least 0.15 eV. r²SCAN puts europium's filled 4f states too high, which often closes a gap, and then makes its magnetic order unreliable. In that functional the crystal's electrons nearly fill whole bands, so the real one may well be a semiconductor.", "r²SCAN+rVV10 can choose the wrong magnetic order in a metal."], "on_the_method": {"known_error": "On compounds with a large volume per atom in our tests, it missed measured formation enthalpies by 0.06 eV per atom and volumes by 1.7% on average. Its competing phases and elements may have used any of our builds. Put on one zero, their energies agreed within 0.13 meV per atom in nine of ten, but about one magnetic run in fifty ended in another state."}}, "run_times": {"relaxation_and_ground_state": ["The learned potential PET-OMat, first guess at the structure, which DFT may not use (10 atoms): 11 s on 4 vCPUs (AMD EPYC).", "r²SCAN+rVV10 single point, 5 runs (10 atoms, spin-polarised): from 28 s to 78 s (both of those: 4×4×4 k-mesh, light settings) on 4 vCPUs (Intel Xeon), summing to 5.5 min.", "r²SCAN+rVV10 single point, 3 runs (20 atoms, 32 k-points, spin-polarised, light settings): 36 to 51 s each on 16 vCPUs (Intel Xeon), summing to 2.1 min.", "r²SCAN+rVV10 relaxation, 2 runs (10 atoms, spin-polarised): 48 s (6×6×6 k-mesh, 2 steps) and 98 s (5×5×5 k-mesh, 6 steps) on 16 vCPUs (Intel Xeon).", "r²SCAN+rVV10 single point, 2 runs (10 atoms, 4×4×4 k-mesh, spin-polarised, light settings): 26 to 27 s each on 4 vCPUs (Intel Xeon).", "r²SCAN+rVV10 single point, 3 runs (spin-polarised): from 16 s (10 atoms, 6×6×6 k-mesh) to 71 s (20 atoms, 108 k-points) on 16 vCPUs (Intel Xeon), summing to 1.7 min.", "r²SCAN+rVV10 single point with band energies, 2 runs (10 atoms, 6×6×6 k-mesh, spin-polarised): 21 s (bands at 3 k-points) and 24 s (bands at 65 k-points) on 16 vCPUs (Intel Xeon).", "r²SCAN+rVV10 single point with density of states (10 atoms, 4×4×4 k-mesh, 8×8×8 k-mesh for the density of states, spin-polarised): 21 s on 16 vCPUs (Intel Xeon).", "r²SCAN+rVV10+SOC single point with density of states (10 atoms, 4×4×4 k-mesh, 8×8×8 k-mesh for the density of states): 2.7 min on 16 vCPUs (Intel Xeon).", "Together these used 3.1 vCPU-hours."]}}